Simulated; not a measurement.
{"formula": "Rb3Cd2MnBr9", "space_group": "P-3m1", "property": "band gap", "method": {"name": "HSE06, without phonons or spin–orbit coupling", "program": "dft", "known_error": "We have no test on such magnets, and in our tests on 44 magnetic insulators of 3d metals HSE06 missed the measured gap by 0.7 eV on average."}, "notes": ["Whether the gap is direct is judged in the zone of the magnetic cell, which is twice as large as the crystal's primitive cell and folds its bands.", "The remaining notes are on the crystal's structure and ground state.", "r²SCAN+U+rVV10 can choose the wrong magnetic order, or give one to a crystal that really has none."], "structure": {"cell": {"a": 7.658, "c": 9.379}, "sites": [["Rb", "1a", 0, 0, 0], ["Rb", "2d", "1/3", "2/3", 0.3323], ["Cd", "2d", "1/3", "2/3", 0.829], ["Mn", "1b", 0, 0, 0.5], ["Br", "3e", 0.5, 0, 0], ["Br", "6i", 0.164, 0.836, 0.6631]], "relaxed_in": "r²SCAN+U+rVV10 (U = 1.7 eV on Mn)", "starting_structure": "a calculated one from the Alexandria database"}, "values": {"band_gap_eV": 2.09, "gap_type": "indirect", "least_direct_gap_eV": 2.41, "sizes_of_the_largest_moments_within_atomic_spheres_μB": {"Mn": 4.53}}, "ground_state": {"method": "r²SCAN+U+rVV10", "program": "dft", "energy_above_hull_meV_per_atom": 42, "band_gap_eV": 1.58, "magnetic_order": "antiferromagnetic"}, "run_times": {"this_property": ["HSE06 single point with band energies (30 atoms, 9 k-points, bands at 5 k-points, spin-polarised): 1.9 min on 32 vCPUs (Intel Xeon)."]}}